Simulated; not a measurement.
{"formula": "SrMgAu2Si2", "space_group": "P-3m1", "property": "electric field gradients and quadrupole couplings", "method": {"name": "r²SCAN", "program": "dft", "known_error": "These runs use's own PAW data, which differ from the ground state's."}, "notes": ["The gradients are for atoms at rest. Vzz is the tensor's principal value of largest size. A coupling is the size of eQVzz/h, for the isotope's tabulated quadrupole moment Q (Stone, IAEA, INDC(NDS)-0833, 2021).", "Spin–orbit coupling is left out, which can move the gradients at and beside Au. In our tests it moved some heavy elements' by next to nothing, and Bi's in Bi₂Se₃ by over half."], "caution": "Some of these results are doubtful; see the notes after them.", "structure": {"cell": {"a": 4.336, "c": 7.473}, "sites": [["Sr", "1a", 0, 0, 0], ["Mg", "1b", 0, 0, 0.5], ["Au", "2d", "1/3", "2/3", 0.3138], ["Si", "2d", "1/3", "2/3", 0.7115]], "relaxed_in": "r²SCAN", "starting_structure": "a calculated one from the Alexandria database"}, "values": {"sites": {"Sr": {"Vzz_1e21_V_per_m2": -0.55, "asymmetry": 0.0, "isotope": "87Sr", "quadrupole_coupling_size_MHz": 4.06, "highest_NQR_line_MHz": 0.677}, "Mg": {"Vzz_1e21_V_per_m2": 0.47, "asymmetry": 0.0, "isotope": "25Mg", "quadrupole_coupling_size_MHz": 2.27, "highest_NQR_line_MHz": 0.68}, "Au": {"Vzz_1e21_V_per_m2": 29.6, "asymmetry": 0.0, "Vzz_axis": "along c", "isotope": "197Au", "quadrupole_coupling_size_MHz": 392, "highest_NQR_line_MHz": 196}, "Si": {"Vzz_1e21_V_per_m2": 3.84, "asymmetry": 0.0}}}, "ground_state": {"method": "r²SCAN", "program": "dft", "energy_above_hull_meV_per_atom": 64, "magnetic_order": "none"}, "notes_on_the_results": {"notes": ["By Löwdin's projections in the DFT code, Au's d orbitals hold 9.59 electrons, and dxy + dx²−y² − (dxz + dyz)/2 − dz² is −0.05, with z along the axis of Vzz. These counts move charge from anions to cations, so they compare only between sites with like neighbours, and to about 0.03 electron. A positive imbalance makes Vzz more positive, but uneven p orbitals, which aren't counted, often outweigh it.", "The gradient at Au is less sure than the known error says. Those of linear gold(I) were 11 to 38% too small, and those of square-planar gold(III) up to 1.9 mm/s off, most of all where the measured one is near zero.", "At Sr, Mg and Si, a coarser mesh of k-points may change the gradient by up to a quarter, or by 0.04 × 10²¹ V/m² where it is small."]}, "run_times": {"this_property": ["r²SCAN single point with electric field gradients (6 atoms, 3,600 k-points): 1.7 min on 4 vCPUs (Intel Xeon).", "r²SCAN single point with electric field gradients on a coarser k-mesh as a check (6 atoms, 1,944 k-points): 30 s on 4 vCPUs (Intel Xeon).", "r²SCAN single point (6 atoms, 972 k-points): 23 s on 4 vCPUs (AMD EPYC).", "Together these used 10 vCPU-minutes."]}}